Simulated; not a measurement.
{"formula": "CoIrGa2", "space_group": "P4/mmm", "property": "magnetic moments under pressure", "method": {"name": "r²SCAN, from cells of slightly less and more volume with the shape and atoms relaxed, at 0 K", "program": "dft", "known_error": "In our tests of r²SCAN on three strongly magnetic metals, the net moment's fall with pressure was within 12% of the measured one in two of them, but three times too small in YFe₂, and in 29 crystals whose d ln m/d ln V was 1 or more, another meta-GGA found no magnetic order in half, and typically differed by a factor of two in the rest."}, "notes": ["The values leave out spin–orbit coupling.", "The remaining notes are on the crystal's structure and ground state.", "r²SCAN puts the magnetic metals Cr, Fe and Co too low in energy beside many of their compounds, so one that has been made can seem unstable, most of all where that element is among its competing phases.", "r²SCAN can give a metal moments that are too large, or that the real one lacks, and can choose the wrong order."], "caution": "The crystal's structure or ground state is in some doubt; see the notes after the results.", "structure": {"cell": {"a": 2.94, "c": 5.914}, "sites": [["Co", "1a", 0, 0, 0], ["Ir", "1b", 0, 0, 0.5], ["Ga", "2h", 0.5, 0.5, 0.2316]], "relaxed_in": "r²SCAN", "starting_structure": "a calculated one from the Alexandria database"}, "values": {"log_moment_slope_with_log_volume": 2.37, "hydrostatic_bulk_modulus_GPa": 210}, "ground_state": {"method": "r²SCAN", "program": "dft", "energy_above_hull_meV_per_atom": 58, "magnetic_order": "ferromagnetic", "kind_of_order_is_decided_in_this_method": false}, "notes_on_the_results": {"notes": ["With 2% less and more volume (steps of 0.02 in ln V), and the shape and atoms relaxed, in the same magnetic order, the pressure changes by +4.42 and −3.97 GPa, which is a bulk modulus of 210 GPa. Each 1% of volume changes a by 0.31% and c by 0.39%.", "The integral of the spin density's size, which is 0.28 μB per atom, changes by −4.55% when squeezed and by +4.93% when stretched, so d ln m/d ln V is 2.37. The net moment changes by −0.028 and +0.032 μB per formula unit.", "The remaining notes are on the crystal's structure and ground state.", "Another structure of this formula, one from the Materials Project in space group Fm-3m, lies 25 meV per atom below the crystal.", "The magnetic order is undecided, since the lowest states are too close to rank with confidence."]}, "run_times": {"this_property": ["r²SCAN relaxation in a fixed cell, 7 runs (4 atoms, 4,046 k-points, spin-polarised): from 8 s (1 step) to 18 s (3 steps) on 16 vCPUs (AMD EPYC), summing to 1.7 min."]}}